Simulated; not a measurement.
{"formula": "Bi3SbS6", "space_group": "P2_1/m", "property": "refractive index and optical absorption", "method": {"name": "r²SCAN+rVV10 by independent particles, moved to HSE06's gap, without excitons, local fields, phonons or spin–orbit coupling", "program": "dft", "known_error": "In our tests on 54 crystals with direct gaps over 1.2 eV, it missed the refractive index measured below the gap by 3% on average, while Abbe numbers were about a quarter too high, and absorption near the edge was often only half the measured."}, "notes": ["Local fields would lower the index and the absorption most for light polarised perpendicular to its layers. In our tests on four layered semiconductors, that index less the one within the layers was 0.2 to 0.6 too high, so a large birefringence may be half the real one, and a small one many times too small or of the wrong sign. If p, d or f levels of Bi and Sb form a band edge, spin–orbit coupling mixes them, which can brighten a weak or forbidden transition, though not one that parity forbids, and can shrink the spread between polarisations.", "The onsets share the error of HSE06's gap. In our tests on 56 compounds of Tl, Pb or Bi, HSE06 without spin–orbit coupling missed the measured gap by 0.5 eV on average, and was usually too wide.", "Coordinates of k are in the reciprocal axes of the conventional cell.", "The remaining notes are on the crystal's structure and ground state.", "Without spin–orbit coupling, the gap in r²SCAN+rVV10 of a compound of Pb, Bi or Po can be far wider than the real one, as it is in PbTe and Bi₂Te₃.", "With spin–orbit coupling a gap in r²SCAN+rVV10 is usually too narrow, so it needn't be nearer the real one than the gap without."], "caution": "Some of these results are doubtful; see the notes after them.", "values": {"refractive_index_at_long_wavelengths": 3.41, "electronic_permittivity": 11.6, "refractive_index_at_589_nm": 4.24, "refractive_index_at_589_nm_by_polarisation": {"at 11° from c": 3.78, "at 28° from a": 4.19, "along b": 4.7}, "birefringence_at_long_wavelengths": 0.312, "birefringence_at_589_nm": 0.92, "abbe_number": null, "onset_of_direct_absorption_at_1_per_μm_eV": 1.74, "onset_above_band_gap_eV": 0.21, "onset_of_direct_absorption_at_10_per_μm_eV": 2.31, "direct_absorption_at_589_nm_per_μm": 4.4, "efficiency_of_an_ideal_solar_cell_0.5_μm_thick_by_direct_absorption_percent": 24.8}, "structure": {"cell": {"a": 11.704, "b": 3.963, "c": 11.736, "beta": 107.53}, "sites": [["Bi", "2e", 0.0379, 0.25, 0.335], ["Bi", "2e", 0.4245, 0.25, 0.8485], ["Bi", "2e", 0.6555, 0.25, 0.571], ["Sb", "2e", 0.8138, 0.25, 0.0152], ["S", "2e", 0.0436, 0.25, 0.8898], ["S", "2e", 0.2293, 0.25, 0.2636], ["S", "2e", 0.3933, 0.25, 0.0678], ["S", "2e", 0.4298, 0.25, 0.6042], ["S", "2e", 0.7494, 0.25, 0.2005], ["S", "2e", 0.8746, 0.25, 0.5114]], "relaxed_in": "r²SCAN+rVV10", "starting_structure": "a calculated one from the Alexandria database"}, "ground_state": {"method": "r²SCAN+rVV10", "program": "dft", "energy_above_hull_meV_per_atom": 32, "magnetic_order": "none"}, "notes_on_the_results": {"notes": ["Every transition is moved up by 0.33 eV, which makes the least direct gap 1.63 eV, as in HSE06. The band gap in HSE06 is 1.53 eV, and without phonons nothing is absorbed between the two.", "The transition across r²SCAN+rVV10's least direct gap, at a point near k = (0.25, 0, −0.06), is weak: its Kane energy 2|p|²/m is 0.56 eV, as a mean over polarisations. The first transition at that point whose mean Kane energy is 1 eV or more lies 0.73 eV higher.", "Some polarisation reaches 1 per μm at 1.66 eV, and at 1.98 eV all of them do, a spread of 0.33 eV. The first polarisation lies at 43° from c and the last along b, 90° apart.", "Up to 9 eV, the mean ε₂, smoothed, has a peak of 21 at 3.7 eV.", "Light of 589 nm lies above the direct gap, so the index there is the real part of a complex one, which we haven't tested and which can change fast with the wavelength. The mean index rises by 0.5743 from 656 to 486 nm, for an Abbe number of 5.7, which doesn't count, since the crystal absorbs at or near those wavelengths.", "Sunlight (AM1.5G) offers 27.9 mA/cm² above the band gap of 1.53 eV, of which a film 500 nm thick on a mirror, with no reflection at its front, absorbs 21.9 by direct transitions. With only the radiative loss of a perfect absorber with that gap, a film's efficiency would be 24.8%.", "Spin–orbit coupling, which is left out, narrows the least direct gap by 0.35 eV, and may move the onsets by as much. The absorption at 589 nm could then be much stronger. A solar cell's efficiency could be far from this one."]}, "run_times": {"this_property": ["HSE06 single point with band energies (20 atoms, 36 k-points, bands at 8 k-points): 38 s on 32 vCPUs (AMD EPYC).", "r²SCAN+rVV10 single point with independent-particle optics, 2 runs (20 atoms, 36 k-points): 22 s (1 k-point for the optics, 31 empty bands) and 6.3 min (94 empty bands) on 16 vCPUs (AMD EPYC).", "Together these used 2.1 vCPU-hours."]}}